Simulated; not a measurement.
{"formula": "LaAu2Sn2", "space_group": "I4/mmm", "property": "plasma frequency and Fermi velocity", "method": {"name": "r²SCAN", "program": "The DFT code and BoltzTraP2 26.3.1", "known_error": "In our tests on 28 metals, its plasma frequencies missed the measured ones by 13% in the median and were mostly too high, most of all in the magnets Fe and FeSn, at 1.7 and 2.6 times the measured."}, "notes": ["BoltzTraP2 interpolated the bands from 1066 irreducible k-points. The sums over the Fermi surface are at 300 K, without spin–orbit coupling. The plasma frequency is Drude's, unscreened. All electrons are taken to have one mean free path λ, which isn't calculated. Correlations that make electrons heavier are left out."], "caution": "The crystal's structure or ground state is in some doubt; see the notes after the results.", "values": {"plasma_frequency_eV": 4.77, "rms_fermi_velocity_1e5_m_per_s": 8.13, "resistivity_times_mean_free_path_1e-16_ohm_m2": 19.4, "lowest_plasma_frequency_eV": 1.97, "highest_plasma_frequency_eV": 5.68, "resistivity_times_mean_free_path_along_best_axis_1e-16_ohm_m2": 14.1, "resistivity_times_mean_free_path_along_worst_axis_1e-16_ohm_m2": 77.2}, "structure": {"cell": {"a": 4.468, "c": 12.279}, "sites": [["La", "2a", 0, 0, 0], ["Au", "4e", 0, 0, 0.3915], ["Sn", "4d", 0, 0.5, 0.25]], "relaxed_in": "r²SCAN", "starting_structure": "a calculated one from the Alexandria database"}, "ground_state": {"method": "r²SCAN", "program": "dft", "energy_above_hull_meV_per_atom": 51, "magnetic_order": "none"}, "notes_on_the_results": {"notes": ["The plasma frequency is 5.68 eV in the ab plane and 1.97 along c, with a root mean square of 4.77. On their own k-mesh, these sums have 0.32 states per eV and atom at the Fermi level.", "The resistivity times λ is 14.1 × 10⁻¹⁶ Ω m² in the ab plane and 77.2 along c, with a harmonic mean of 19.4.", "The remaining notes are on the crystal's structure and ground state.", "The crystal lies 51 meV per atom above another structure of this formula, one from our own calculations in space group P2_1/m."]}, "run_times": {"this_property": ["r²SCAN single point with band energies, 5 runs (5 atoms, 400 k-points): from 12 s (bands at 65 k-points) to 27 s (bands at 320 k-points) on 4 vCPUs (Intel Xeon), summing to 1.9 min.", "r²SCAN single point with band energies, 2 runs (5 atoms, 400 k-points): 8 s (bands at 387 k-points) and 15 s (bands at 1,066 k-points) on 16 vCPUs (Intel Xeon).", "BoltzTraP2, band interpolation and Boltzmann transport, 4 runs (5 atoms, 3 bands): from 5 s (65 irreducible k-points) to 10 s (1,066 irreducible k-points) on 4 vCPUs (AMD EPYC), summing to 27 s.", "Together these used 15 vCPU-minutes."]}}